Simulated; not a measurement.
{"material": "amorphous Zr₆₃Ti₃₂Ni₅", "family": "amorphous metals", "design": {"base": "Zr", "second": "Ti", "second_percent": 32, "third": "Ni", "third_percent": 5, "fourth": null, "fourth_percent": 0}, "nominal_atomic_percent": {"Ni": 5.0, "Ti": 32.0, "Zr": 63.0}, "method": "The learned potential PET-MAD-S 1.6 cooled 6 melts of about 100 atoms (starting temperature 1700 to 1900 K) at 14 to 130 K/ps, with its pressure corrected to DFT's, to 45% of their starting temperature, and then to 300 K in a few ps. r²SCAN then relaxed each glass's atoms and volume at 0 K. So fast a quench leaves more disorder than a real glass has, and the composition may really crystallise or unmix. VASP then calculated the cells in r²SCAN at one k-point, without spin. A cell counts as relaxed if no force is over 0.15 eV/Å. For the moduli, our DFT code relaxed the atoms of each cell further, to a tolerance of 0.01 eV/Å, in r²SCAN at one k-point, at VASP's volume and with spin treated as in VASP. In the cells that gave moduli, atoms moved by up to 0.39 Å, so some of the moduli are of a slightly different structure from the other values'. Our DFT code then relaxed the atoms again under each of six strains, at ±1%. A cell gives no moduli if an atom then moves by over 0.15 Å. The cells that stay elastic may be stiffer than the others. A standard error from two or three cells can be far too small. One k-point is coarse for a metal, so a finer mesh could move the moduli either way. The moduli are Voigt's averages, an upper bound. Neighbours are counted within the mean of their solid-angle shells, and their means are over the atoms. The mean bond length averages each kind of bond's median. In the list of neighbours alone, the pairs of Zr with any metal are instead counted up to the first minimum in each pair's radial distribution function, pooled over our metallic glasses: 3.74 Å for Ni–Zr, 4.06 Å for Ti–Zr and 4.18 Å for Zr–Zr. Those minima are broad, and cutoffs that were 0.1 Å shorter would lower the count around Zr by 3%. The longest of those pairs needn't touch. The solid-angle shells leave out a large atom's furthest neighbours, so the mean coordination number is under this list's average of 13.3, and the mean bond length is shorter than it would be over this list's pairs. Counts up to those minima weren't in the check against measurements. The formation energy is from the elements' crystals and molecules, whose runs had their own cutoff and k-meshes, with no correction.", "check_against_measurements": {"summary": "Against measurements on amorphous metals, this method's mean error, and its root-mean-square error in a change, were: density 3% high and 9% (31 cases); Young's modulus 9% low and 17% (58 cases, and 2 with no value). Over amorphous materials of all sorts, they were 1% high and 2% for 50 bond lengths, and 1% high and 13% for 53 coordination numbers. No formation energy or thermal conductivity was compared. Magnetisations were compared almost only for alloys rich in Fe, Co and Ni. The spins start parallel, so a dilute alloy can keep a moment here and really be no ferromagnet, as Co₄₅Y₅₅ did, with 0.12 T. Moduli for which DFT relaxed the atoms under strain, as here, weren't compared with measurements. In those that were, a learned potential proposed how the atoms shift, which relaxes them less fully, and so gives stiffer values. So this record's method is probably further below measured moduli, on average, than that comparison shows.", "properties": {"density": {"bar": "missed, with an error in a change of 9%, against a bar of 5.5% and 80% for predicting no change", "least_change_taken_as_resolved": "10%"}, "Young's modulus": {"bar": "unchecked", "least_change_taken_as_resolved": "22%"}}}, "density_g_per_cm3": {"mean": 6.064, "standard_error": 0.005, "cells": 5}, "youngs_modulus_gpa": {"mean": 60.918, "standard_error": 2.467, "cells": 3}, "mean_coordination": {"mean": 12.096, "standard_error": 0.029, "cells": 5}, "mean_bond_length_angstrom": {"mean": 3.074, "standard_error": 0.002, "cells": 5}, "formation_energy_ev_per_atom": {"mean": 0.09, "standard_error": 0.003, "cells": 5}, "reuss_lower_bound_on_youngs_modulus_gpa": 56.115, "neighbours": {"Ni": {"Ni": {"number": 0.08, "median_distance_angstrom": 3.196}, "Ti": {"number": 2.8, "median_distance_angstrom": 2.588}, "Zr": {"number": 7.36, "median_distance_angstrom": 2.828}}, "Ti": {"Ni": {"number": 0.438, "median_distance_angstrom": 2.588}, "Ti": {"number": 3.6, "median_distance_angstrom": 2.865}, "Zr": {"number": 8.412, "median_distance_angstrom": 3.082}}, "Zr": {"Ni": {"number": 0.584, "median_distance_angstrom": 2.828}, "Ti": {"number": 4.273, "median_distance_angstrom": 3.082}, "Zr": {"number": 9.194, "median_distance_angstrom": 3.235}}}, "notes_on_the_results": {"remarks": ["4 of the 6 melts showed Bragg peaks at first, and ended amorphous only when cooled again, faster.", "Cell 2 gave no elastic constants. An atom moved by over 0.15 Å under a strain of 1%, which doesn't count as elastic.", "Cell 3 gave no elastic constants. An atom moved by over 0.15 Å under a strain of 1%, which doesn't count as elastic.", "Cell 5 gave no relaxation. The relaxation stalled."]}, "run_times": ["tight r²SCAN relaxation in our DFT code, 5 runs (100 atoms): 105 to 167 s each on 16 vCPUs (AMD EPYC, Intel Xeon).", "r²SCAN relaxations in our DFT code at a strain of each sign, 22 runs (100 atoms): 109 to 389 s each on 16 vCPUs (AMD EPYC, Intel Xeon)."]}